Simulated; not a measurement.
{"formula": "LaSc2Al3", "space_group": "P4/mmm", "property": "optical response and colour of a metal", "method": {"name": "r²SCAN", "program": "dft", "known_error": "In our tests on 21 metals, its reflectance near 633 nm missed the measured one by 4 percentage points in the median, but by 19 to 28 in copper, TiN and AuAl₂, and in an earlier test by 38 in VN."}, "notes": ["The spectrum is that of independent particles, without local fields or spin–orbit coupling. The free electrons' damping isn't calculated, but taken as 0.1 eV. The transitions between bands are smeared by 0.1 eV, and their lifetimes, which would smooth peaks and dips, are left out.", "A reflectance is a flat surface's at normal incidence, and the colour is that of its mirror reflection in daylight. They and ε are means over polarisations. The film is free-standing and has that mean ε, and the sunlight is AM1.5G. The sphere is far smaller than the wavelength, and a value for a range is a mean over photon energy.", "r²SCAN misplaces the f levels of La, so the transitions from or to them are unreliable.", "The lowest plasmon is taken as the first energy at which ε₁ rises through zero with an ε₂ under 2, or under 5 if that zero is sharp. The strongest peak of energy loss can lie far higher. Over 8 eV ε₁ often grazes zero, so the plasmon can be many eV wide, and another zero could have counted. Its energy hasn't been tested against measurement."], "structure": {"cell": {"a": 3.505, "c": 10.663}, "sites": [["La", "1a", 0, 0, 0], ["Sc", "2g", 0, 0, 0.3489], ["Al", "1d", 0.5, 0.5, 0.5], ["Al", "2h", 0.5, 0.5, 0.2039]], "relaxed_in": "r²SCAN", "starting_structure": "a calculated one from the Alexandria database"}, "values": {"unscreened_plasma_energy_of_free_electrons_eV": 3.27, "least_unscreened_plasma_energy_over_polarisations_eV": 2.09, "polarisation_of_plasmon_and_onset": "across c", "lowest_plasmon_eV": 13.36, "interband_onset_eV": null, "reflectance_percent": {"450 nm": 58, "550 nm": 60, "633 nm": 60, "650 nm": 60}, "permittivity_at_633_nm": {"ε1": -3.1, "ε2": 26}, "interband_ε2": {"0.5 eV": 18, "0.75 eV": 39, "1 eV": 37, "1.25 eV": 40, "1.5 eV": 37, "2 eV": 25, "3 eV": 14, "5 eV": 5.8}, "plasmonic_quality_−ε1/ε2_at_633_nm": 0.12, "colour_CIELAB": {"L*": 82, "a*": -1, "b*": 1, "C*": 2}, "sunlight_absorbed_by_an_opaque_piece_percent": 40, "daylight_through_a_10_nm_film_percent": 18, "width_of_hyperbolic_range_eV": 0.08, "absorption_of_a_small_sphere_in_water_um2_per_um3": {"400 to 700 nm": 14, "700 to 1350 nm": 3.6}, "mean_interband_ε2_from_800_to_2500_nm": 36}, "ground_state": {"method": "r²SCAN", "program": "dft", "energy_above_hull_meV_per_atom": 46, "magnetic_order": "none"}, "notes_on_the_results": {"notes": ["The free electrons' plasma energy is 3.27 eV (3.7 across c and 2.1 along c). The plasmon is given for light polarised across c, where the crystal conducts best. That polarisation's ε₁ first rises through zero at 0.57 eV, but with an ε₂ of 24 that is too damped to count as a plasmon. The lowest zero that is sharp, or has little loss, is the plasmon at 13.36 eV.", "Up to 8 eV, the mean ε₂ of the transitions between bands has local peaks of 40 at 1.2 eV and 10 at 6.1 eV. For light polarised across c, the ε₂ of the transitions between bands is already over 1 at 0.3 eV, the lowest energy that is looked at, so no onset is given. A clear window, in which it stays under 1 just above the plasmon, is looked for only where the plasmon lies under 5 eV.", "At 633 nm, by axis, ε is −5.0 + 25i across c and 0.57 + 27i along c. Depending on the polarisation, it reflects 61% across c and 58% along c, a contrast of 3 points.", "Between 0.5 and 5 eV, a small sphere of it in water absorbs with its most prominent peak at 4.32 eV, where its cross-section for each volume is 80 μm² per μm³ and ε is −3.0 + 4.6i for the polarisation that absorbs most. The sphere's plasmon needs ε₁ near −3.5 and a small ε₂.", "From 0.34 eV to 0.42 eV the crystal is hyperbolic: ε₁ is negative for one polarisation and positive for another, and in both larger in size than ε₂. The loss matters least at 0.35 eV, where ε is −65 + 50i across c and 25 + 19i along c. Its lower end is set by the positive ε₁, and just beyond it ε is 20 + 21i along c. Its upper end is set by the negative ε₁, and just beyond it ε is −33 + 34i across c."]}, "run_times": {"this_property": ["r²SCAN single point with independent-particle optics (6 atoms, 432 k-points, 83 bands, k·p interpolation between the k-points): 41 s on 4 vCPUs (AMD EPYC)."]}}